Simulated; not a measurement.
{"formula": "Y(OH)3", "space_group": "P6_3/m", "property": "infrared spectrum", "method": {"name": "r²SCAN, from the harmonic vibrations at Γ and the Born charges", "program": "dft", "known_error": "In our tests of r²SCAN on 200 measured infrared and Raman lines of 41 crystals, half of the frequencies were within 1.6% and nine in ten within 7%, soft ones worst, but no intensity was compared with a measurement."}, "notes": ["By symmetry, the optical modes are 4Ag + 2E1g + 5E2g, seen in Raman spectra alone; 2Au + 4E1u, seen in infrared spectra alone; and 3Bg + 4Bu + 2E2u, seen in neither.", "Only a few kinds of bond are examined in naming a mode's motion, so it may also stretch others.", "The lines are at their harmonic, transverse frequencies. Stability away from Γ wasn't calculated. Intensities are areas, averaged over directions and for a mole of the formula as it's written. A relative one has the largest as 100, and is null where symmetry forbids the line. Brackets give the direction of the field that is absorbed. Only the main shares of the kinetic energy are given.", "Harmonic stretches of bonds to H lie several per cent above the real ones.", "The remaining notes are on the crystal's structure and ground state.", "The gap in r²SCAN is typically 20 to 30% too narrow, by our tests."], "caution": "The crystal's structure or ground state is in some doubt; see the notes after the results.", "structure": {"cell": {"a": 6.28, "c": 3.532}, "sites": [["Y", "2c", "1/3", "2/3", 0.25], ["O", "6h", 0.396, 0.0846, 0.25], ["H", "6h", 0.2767, 0.1381, 0.25]], "relaxed_in": "r²SCAN", "starting_structure": "a measured one from the Crystallography Open Database"}, "values": {"infrared_active_lines": 6, "strongest_line_cm-1": 171, "its_intensity_km_per_mol": 1373, "total_intensity_km_per_mol": 3121, "highest_polar_longitudinal_frequency_cm-1": 3803, "lines": [{"frequency_cm-1": 151, "symmetry": "Bg", "relative_intensity": null, "raman_active": false, "kinetic_energy": "Y 95%"}, {"frequency_cm-1": 171, "symmetry": "Au (∥ c)", "relative_intensity": 100, "raman_active": false, "kinetic_energy": "O 45%, H 41%", "motion": "turns OH groups"}, {"frequency_cm-1": 176, "symmetry": "E2g", "relative_intensity": null, "raman_active": true, "kinetic_energy": "Y 88%"}, {"frequency_cm-1": 204, "symmetry": "Bu", "relative_intensity": null, "raman_active": false, "kinetic_energy": "O 94%", "motion": "shifts OH groups"}, {"frequency_cm-1": 239, "symmetry": "E1g", "relative_intensity": null, "raman_active": true, "kinetic_energy": "O 92%", "motion": "shifts OH groups"}, {"frequency_cm-1": 283, "symmetry": "E2u", "relative_intensity": null, "raman_active": false, "kinetic_energy": "O 94%", "motion": "shifts OH groups"}, {"frequency_cm-1": 289, "symmetry": "E1u (⊥ c)", "relative_intensity": 45, "raman_active": false, "kinetic_energy": "O 65%, Y 30%", "motion": "shifts OH groups"}, {"frequency_cm-1": 295, "symmetry": "E2g", "relative_intensity": null, "raman_active": true, "kinetic_energy": "O 86%", "motion": "shifts OH groups"}, {"frequency_cm-1": 317, "symmetry": "Au (∥ c)", "relative_intensity": 0, "raman_active": false, "kinetic_energy": "H 57%, Y 22%, O 21%", "motion": "stretches Y–O"}, {"frequency_cm-1": 317, "symmetry": "Ag", "relative_intensity": null, "raman_active": true, "kinetic_energy": "O 95%", "motion": "shifts OH groups"}, {"frequency_cm-1": 348, "symmetry": "Bg", "relative_intensity": null, "raman_active": false, "kinetic_energy": "O 93%", "motion": "shifts OH groups"}, {"frequency_cm-1": 360, "symmetry": "E1u (⊥ c)", "relative_intensity": 17, "raman_active": false, "kinetic_energy": "O 84%", "motion": "shifts OH groups"}, {"frequency_cm-1": 395, "symmetry": "E2g", "relative_intensity": null, "raman_active": true, "kinetic_energy": "O 87%", "motion": "shifts OH groups"}, {"frequency_cm-1": 415, "symmetry": "Ag", "relative_intensity": null, "raman_active": true, "kinetic_energy": "O 96%", "motion": "shifts OH groups"}, {"frequency_cm-1": 472, "symmetry": "Bu", "relative_intensity": null, "raman_active": false, "kinetic_energy": "O 92%", "motion": "shifts OH groups"}, {"frequency_cm-1": 480, "symmetry": "E1g", "relative_intensity": null, "raman_active": true, "kinetic_energy": "H 92%", "motion": "turns OH groups"}, {"frequency_cm-1": 640, "symmetry": "E2u", "relative_intensity": null, "raman_active": false, "kinetic_energy": "H 94%", "motion": "turns OH groups"}, {"frequency_cm-1": 703, "symmetry": "Bu", "relative_intensity": null, "raman_active": false, "kinetic_energy": "H 91%", "motion": "turns OH groups"}, {"frequency_cm-1": 718, "symmetry": "E1u (⊥ c)", "relative_intensity": 41, "raman_active": false, "kinetic_energy": "H 89%", "motion": "turns OH groups"}, {"frequency_cm-1": 741, "symmetry": "Ag", "relative_intensity": null, "raman_active": true, "kinetic_energy": "H 96%", "motion": "turns OH groups"}, {"frequency_cm-1": 751, "symmetry": "E2g", "relative_intensity": null, "raman_active": true, "kinetic_energy": "H 85%", "motion": "turns OH groups"}, {"frequency_cm-1": 782, "symmetry": "Bg", "relative_intensity": null, "raman_active": false, "kinetic_energy": "H 98%", "motion": "turns OH groups"}, {"frequency_cm-1": 3788, "symmetry": "Ag", "relative_intensity": null, "raman_active": true, "kinetic_energy": "H 94%", "motion": "stretches O–H"}, {"frequency_cm-1": 3797, "symmetry": "E2g", "relative_intensity": null, "raman_active": true, "kinetic_energy": "H 94%", "motion": "stretches O–H"}, {"frequency_cm-1": 3798, "symmetry": "E1u (⊥ c)", "relative_intensity": 24, "raman_active": false, "kinetic_energy": "H 94%", "motion": "stretches O–H"}, {"frequency_cm-1": 3798, "symmetry": "Bu", "relative_intensity": null, "raman_active": false, "kinetic_energy": "H 94%", "motion": "stretches O–H"}]}, "ground_state": {"method": "r²SCAN", "program": "dft", "energy_above_hull_meV_per_atom": 0, "magnetic_order": "none"}, "notes_on_the_results": {"notes": ["The Born charges, as means over directions and each element's atoms, are 3.58 for Y, −1.56 for O and 0.37 for H. A line's dipole needn't follow from the mean Born charges, since their principal values run from −1.82 to −1.09 for O.", "The remaining notes are on the crystal's structure and ground state.", "Learned potentials relaxed some other structures of this formula and put them higher, and DFT didn't calculate them, so one may still be lower."]}, "run_times": {"this_property": ["r²SCAN DFPT Γ-point phonons, permittivity and Born charges with their ground state (14 atoms, 112 k-points, further k-points of its own for the field's response): 14 s on 16 vCPUs (AMD EPYC)."]}}